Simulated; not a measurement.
{"formula": "CdI2", "space_group": "P3m1", "property": "dielectric response", "method": {"name": "r²SCAN perturbation theory for the field, and r²SCAN+rVV10 finite displacements for the vibrations, at 0 K", "program": "dft", "known_error": "In our tests against measurements, in r²SCAN, electronic permittivities of main-group and closed-shell compounds were typically 4% too high (65 crystals), and static ones under 20 were 4% off (85, mostly measured at room temperature)."}, "notes": ["The indices and the reflectance, at normal incidence, hold well below the gap and above the vibrations, and the polarisability is by Clausius and Mossotti's relation. A single permittivity is a mean over directions, and the single index and the reflectance follow from the mean electronic permittivity. The principal indices are listed lowest first, and the birefringence is their spread.", "Tensors have x along a and y in the plane of a and b, and a Born tensor is that of the atom at its site's listed position, with a row for each direction of the field. An element's sites are numbered in the structure's order.", "The listed frequencies are harmonic, at Γ and transverse, with each degenerate set given once. Stability away from Γ wasn't calculated.", "The static permittivity is for a cell that keeps its shape, so it leaves out any part from a piezoelectric strain.", "The values leave out spin–orbit coupling.", "The remaining notes are on the crystal's structure and ground state.", "The gap of a halide in r²SCAN+rVV10 is typically 25 to 35% too narrow, by our tests.", "With spin–orbit coupling a gap in r²SCAN+rVV10 is usually too narrow, so it needn't be nearer the real one than the gap without."], "caution": "Some of these results are doubtful; see the notes after them.", "values": {"static_permittivity": 9.74, "electronic_permittivity": 4.83, "ionic_permittivity": 4.91, "refractive_index": 2.2, "principal_refractive_indices": [2.078, 2.257, 2.257], "birefringence": 0.178, "reflectance_below_the_gap": 0.14, "electronic_polarisability_Å3_per_formula_unit": 14.4, "static_permittivity_tensor": [[12.0, 0, 0], [0, 12.0, 0], [0, 0, 5.27]], "electronic_permittivity_tensor": [[5.09, 0, 0], [0, 5.09, 0], [0, 0, 4.32]], "born_charges_e": [{"site": "Cd1", "mean": 2.53, "tensor": [[2.93, 0, 0], [0, 2.93, 0], [0, 0, 1.73]]}, {"site": "Cd2", "mean": 2.52, "tensor": [[2.92, 0, 0], [0, 2.92, 0], [0, 0, 1.72]]}, {"site": "Cd3", "mean": 2.52, "tensor": [[2.92, 0, 0], [0, 2.92, 0], [0, 0, 1.72]]}, {"site": "I1", "mean": -1.26, "tensor": [[-1.47, 0, 0], [0, -1.47, 0], [0, 0, -0.86]]}, {"site": "I2", "mean": -1.27, "tensor": [[-1.48, 0, 0], [0, -1.48, 0], [0, 0, -0.86]]}, {"site": "I3", "mean": -1.26, "tensor": [[-1.46, 0, 0], [0, -1.46, 0], [0, 0, -0.86]]}, {"site": "I4", "mean": -1.27, "tensor": [[-1.47, 0, 0], [0, -1.47, 0], [0, 0, -0.86]]}, {"site": "I5", "mean": -1.26, "tensor": [[-1.45, 0, 0], [0, -1.45, 0], [0, 0, -0.87]]}, {"site": "I6", "mean": -1.26, "tensor": [[-1.45, 0, 0], [0, -1.45, 0], [0, 0, -0.87]]}], "infrared_active_frequencies_cm-1": [14, 14, 28, 28, 53, 53, 57, 85, 87, 87, 108, 108, 112, 135, 150, 150], "permittivity_that_each_adds": [0.0, 0.0, 0.0, 0.0, 0.0, 0.0, 0.0, 4.56, 0.02, 0.01, 0.0, 0.0, 0.0, 0.32, 0.0, 0.0], "other_optical_frequencies_cm-1": [], "highest_polar_longitudinal_frequency_cm-1": 150}, "measured": ["Measured on CdI2 (phase not stated): electronic permittivity 4.3 (along c, infrared reflectivity).", "Measured on CdI2 (phase not stated): electronic permittivity 4.6 (in the basal plane, infrared reflectivity).", "Measured on CdI2 (phase not stated): refractive index 2.7 (at 600 nm).", "Measured on CdI2 (phase not stated): size of the birefringence 0.2 (single crystal, at 650 nm, approximate, uniaxial negative).", "Measured on CdI2 (phase not stated): static permittivity 5.4 (along c, infrared reflectivity).", "Measured on CdI2 (phase not stated): static permittivity 12.9 (in the basal plane, infrared reflectivity)."], "structure": {"cell": {"a": 4.247, "c": 20.684}, "sites": [["Cd", "1a", 0, 0, 0], ["Cd", "1a", 0, 0, 0.3334], ["Cd", "1b", "1/3", "2/3", 0.6666], ["I", "1a", 0, 0, 0.5835], ["I", "1b", "1/3", "2/3", 0.2503], ["I", "1b", "1/3", "2/3", 0.9169], ["I", "1c", "2/3", "1/3", 0.0832], ["I", "1c", "2/3", "1/3", 0.4165], ["I", "1c", "2/3", "1/3", 0.7498]], "relaxed_in": "r²SCAN+rVV10", "starting_structure": "a calculated one from the Materials Project"}, "ground_state": {"method": "r²SCAN+rVV10", "program": "dft", "energy_above_hull_meV_per_atom": 0, "magnetic_order": "none"}, "notes_on_the_results": {"notes": ["Of the 4.91 that the ions add to the mean permittivity, 4.56 comes from the vibration at 85 cm⁻¹ (kinetic energy 69% Cd and 31% I). The polar vibrations' mean frequency, weighted by what each adds and taken over inverse squares, is 87 cm⁻¹.", "The lowest optical vibration's kinetic energy is 67% I and 33% Cd, and the highest one's 67% Cd and 33% I.", "The lowest frequency is too near zero to tell whether the crystal would distort, since for such a vibration a real one under 20 cm⁻¹ can't be told from an imaginary one."]}, "run_times": {"this_property": ["r²SCAN+rVV10 finite-difference Γ-point phonons with their ground state (9 atoms, 98 k-points): 1.8 min on 16 vCPUs (Intel Xeon).", "r²SCAN DFPT permittivity and Born charges with their ground state (9 atoms, 98 k-points, further k-points of its own for the field's response): 47 s on 16 vCPUs (AMD EPYC).", "Together these used 41 vCPU-minutes."]}}